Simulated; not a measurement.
{"formula": "Y2FeSn2", "space_group": "C2/m", "property": "orbital make-up of the electronic states", "method": {"name": "r²SCAN, with Löwdin's projections of the states", "program": "our DFT code", "known_error": "In our tests on 61 crystals, our DFT code and VASP agreed within 0.05 eV on a centre and 1 point on a share nine times in ten, but another choice of orbitals often changes a share by 10 to 60% of itself, and typically moves a centre by 0.1 eV, or by 0.3 for an early metal's d and 0.7 for a metal's p."}, "notes": ["Our DFT code projects the states on free atoms' orbitals, made orthogonal by Löwdin's method, and our own script averages over energy, so counts and shares are approximate.", "A shell's centre is the mean energy of the middle 80% of its filled states, over all its element's atoms, and its marks are the means around their 10% and 90% points. Its count includes its share of the bonds, so a formally empty shell has one too.", "Energies are from the Fermi level, and states are counted down to −12 eV, or −17 for Y 4d, Sn 5s and Sn 5p. A shell may have gaps between its marks, so its centre is a mean and needn't be a level. Weight in a distant band can pull a mark far out, and the centre too.", "Densities of states are of both spins, and are converged to about 5%, except beside narrow peaks and in dips. Those at the Fermi level are averaged over about 0.1 eV, so beside a steep edge they take in its tail.", "The rest of the states lies in shells that aren't named, such as most elements' outer s, or in no orbital, as between the atoms. Most metals' empty p shells aren't projected on, so their neighbours' counts and shares take in part of that weight.", "The d shell of Y is wide enough to take in part of the neighbours' states, so its weight in the filled states and at the Fermi level can be too high.", "These states are calculated without spin–orbit coupling, which would split Sn 5p.", "The remaining notes are on the crystal's structure and ground state.", "r²SCAN puts the magnetic metals Cr, Fe and Co too low in energy beside many of their compounds, so one that has been made can seem unstable, most of all where that element is among its competing phases.", "r²SCAN can give a metal moments that are too large, or that the real one lacks, and can choose the wrong order."], "caution": "The crystal's structure or ground state is in some doubt; see the notes after the results.", "structure": {"cell": {"a": 11.165, "b": 4.488, "c": 10.927, "beta": 117.89}, "sites": [["Y", "4i", -0.0077, 0, 0.1659], ["Y", "4i", 0.184, 0, 0.6073], ["Fe", "4i", 0.2847, 0, 0.1437], ["Sn", "4i", 0.3453, 0, 0.9297], ["Sn", "4i", 0.4773, 0, 0.624]], "relaxed_in": "r²SCAN", "starting_structure": "a guess, made by putting other elements into a known structure and scaling its cell"}, "values": {"filled_shells": {"Y 4d": {"electrons_per_atom": 2.1, "centre_eV": -1.98, "lower_mark_eV": -6.3, "upper_mark_eV": -0.3}, "Fe 3d": {"electrons_per_atom": 6.7, "centre_eV": -2.59, "lower_mark_eV": -3.9, "upper_mark_eV": -0.6}, "Sn 5s": {"electrons_per_atom": 1.4, "centre_eV": -7.87, "lower_mark_eV": -9.2, "upper_mark_eV": -4.8}, "Sn 5p": {"electrons_per_atom": 3.1, "centre_eV": -2.63, "lower_mark_eV": -5.0, "upper_mark_eV": -1.1}}, "states_at_the_fermi_level_per_eV_per_atom": 0.54, "mean_states_per_eV_per_atom_in_ranges_from_the_fermi_level": {"−1.5 to 0 eV": 0.72, "−0.3 to 0 eV": 0.63, "0 to 0.3 eV": 0.64, "0 to 1.5 eV": 0.69}, "shares_at_the_fermi_level_percent": {"Y 4d": 49, "Fe 3d": 31, "Sn 5p": 13, "Sn 5s": 1, "the rest": 6}, "states_at_the_fermi_level_per_eV_per_atom_of_its_element": {"Y 4d": 0.66, "Fe 3d": 0.83, "Sn 5s": 0.012, "Sn 5p": 0.17}}, "ground_state": {"method": "r²SCAN", "program": "our DFT code", "energy_above_hull_meV_per_atom": 117, "magnetic_order": "antiferromagnetic"}, "notes_on_the_results": {"notes": ["Within 1.5 eV of the Fermi level the density of states, per eV and atom and averaged over about 0.1 eV, is highest (1.05) at the lower end of that range. Within 1.5 eV of the Fermi level it is lowest (0.54) at the Fermi level.", "The remaining notes are on the crystal's structure and ground state.", "In its magnetic order, a distortion shifts atoms by up to 0.02 Å, which is averaged out in the structure that is given."]}, "run_times": {"this_property": ["Our DFT code, r²SCAN single point with density of states (40 atoms, 100 k-points, 448-point k-mesh for the density of states, spin-polarised): 11 min on 16 vCPUs (AMD EPYC)."]}}